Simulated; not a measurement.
{"formula": "VNi6Cu2", "space_group": "P-62m", "property": "plasma frequency and Fermi velocity", "method": {"name": "r²SCAN", "program": "The DFT code and BoltzTraP2 26.3.1", "known_error": "In our tests on 28 metals, its plasma frequencies missed the measured ones by 13% in the median and were mostly too high, most of all in the magnets Fe and FeSn, at 1.7 and 2.6 times the measured."}, "notes": ["BoltzTraP2 interpolated the bands from 196 irreducible k-points. The sums over the Fermi surface are at 300 K, without spin–orbit coupling. The plasma frequency is Drude's, unscreened. All electrons are taken to have one mean free path λ, which isn't calculated. Correlations that make electrons heavier are left out."], "structure": {"cell": {"a": 6.814, "c": 2.452}, "sites": [["V", "1a", 0, 0, 0], ["Ni", "3f", 0.3489, 0, 0], ["Ni", "3g", 0.6946, 0, 0.5], ["Cu", "2d", "1/3", "2/3", 0.5]], "relaxed_in": "r²SCAN", "starting_structure": "a calculated one from the Alexandria database"}, "values": {"plasma_frequency_eV": 4.03, "rms_fermi_velocity_1e5_m_per_s": 3.26, "resistivity_times_mean_free_path_1e-16_ohm_m2": 10.4, "lowest_plasma_frequency_eV": 2.18, "highest_plasma_frequency_eV": 6.26, "resistivity_times_mean_free_path_along_best_axis_1e-16_ohm_m2": 4.43, "resistivity_times_mean_free_path_along_worst_axis_1e-16_ohm_m2": 32.1}, "ground_state": {"method": "r²SCAN", "program": "dft", "energy_above_hull_meV_per_atom": 117, "magnetic_order": "none"}, "notes_on_the_results": {"notes": ["The plasma frequency is 2.18 eV in the ab plane and 6.26 along c, with a root mean square of 4.03. On their own k-mesh, these sums have 0.64 states per eV and atom at the Fermi level.", "The resistivity times λ is 32.1 × 10⁻¹⁶ Ω m² in the ab plane and 4.43 along c, with a harmonic mean of 10.4."]}, "run_times": {"this_property": ["r²SCAN single point with band energies, 2 runs (9 atoms, 576 k-points): 30 s (bands at 80 k-points) and 50 s (bands at 196 k-points) on 4 vCPUs (Intel Xeon).", "r²SCAN single point with band energies (9 atoms, 576 k-points, bands at 320 k-points): 13 s on 16 vCPUs (AMD EPYC).", "BoltzTraP2, band interpolation and Boltzmann transport, 2 runs (9 atoms, 12 bands): 8 s (80 irreducible k-points) and 9 s (196 irreducible k-points) on 4 vCPUs (AMD EPYC).", "Together these used 9.9 vCPU-minutes."]}}